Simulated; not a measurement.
{"what": "Modifying a surface, as before an etch: added HCl, on bare Si(100), with buckled dimers (p(2×2))", "coverage": "4 HCl molecules in the cell, which is 3.4 per nm², or 1/2 for each (1×1) cell of the unreconstructed face", "series": "The coverage changes, through 1, 2, 4, 6 and 8 in the cell.", "method": "Plane-wave PAW DFT in our DFT code, with a smooth cutoff centred on 570 eV, a Γ-centred 3×3 mesh, a dipole correction, and Gaussian smearing of 0.02 eV, extrapolated to zero. Slabs and gases were relaxed in r²SCAN+rVV10. RPBE, rev-vdW-DF2 and HSE06 are single points on the r²SCAN+rVV10 structures and lattice, and of those only rev-vdW-DF2 has dispersion. The cell keeps the untreated lattice, so a modified layer can be strained. Energies have no zero-point, thermal or spin–orbit terms, and none is a barrier. Each slab's energy had a search for lower electronic states, spin-polarised ones included (a lighter one in HSE06). Each gas is the lowest of a few shapes, in each functional's own lowest spin, which needn't be the measured ground state.", "starting_surface": "H₁₆Si₅₆, over 118.2 Å². The slab was cut from the bulk crystal, with 7 atomic layers and an H-capped back. The lowest 2 layers and their H are held. The p(2×2) buckling stands in for the real face's closely related c(4×2).", "search": "Basin hopping with short anneals, on the learned potentials PET-MAD-XS and PET-MAD-S (1.6), which have no spin, tried 8,499 structures, with the added atoms on the surface, in its bonds and beneath it. The lowest structures on like materials, from other starting surfaces and with other added elements were also tried here, first on a learned potential. The surface's own atoms could move, but none was added or lost. A structure didn't count if a molecule had come off (but for a hydride that hydrogen bonds hold), if two like added atoms had bonded, if one lay among the held atoms, or if it stood over 6 Å above the starting top. DFT calculated 13 of them and relaxed 4, with PET-MAD-S choosing the optimiser's steps. The lowest in this cell needn't be the real surface's form, nor one that it can reach.", "known_errors": "This kind's check against measurements passed for structures, and missed for energies and levels. In r²SCAN+rVV10, 25 bond lengths of adatoms on metals, Si and Ge were off by a mean 1.3% (0.03 Å), and the commonest site was right in all 30 layers, though for I on Ni(100) the lowest structure was a rebuilt one, and not the measured overlayer. It overbound H, O, Cl and I on metals by a mean 12% of the bond to the free atom (0.41 eV in 14 cases, against a mark of 8%), and by 28% in the four with a halogen. On those 14, rev-vdW-DF2 erred by 12% and RPBE by 5%. They take the lowest calculated coverage, which can be below the measured one. In r²SCAN+rVV10, eight changes of a work function, ionisation energy or electron affinity were off by a mean 38% (0.51 eV, against a mark of 25%), and 11 of 12 measured signs were right. The largest error was 87% (2.6 eV), for O on diamond, where the search found a rebuilt layer that the real surface needn't have. No binding energy was checked on a semiconductor. Against nine measured enthalpies of reactions among main-group gases, the bare electronic energies were off by a mean 2% (0.16 eV) in r²SCAN+rVV10, 8% in RPBE, 5% in rev-vdW-DF2 and 2% in HSE06. Against four of tungsten's fluorides, which also lack spin–orbit coupling, r²SCAN+rVV10 overbound by a mean 7% (0.9 eV). Removal energies haven't been checked against measurements, and aren't etch rates. They can jump by several eV between coverages, with how well the hole heals. Of about 1,600 whose remaining atoms another calculation also reached, a fifth were over 10% lower with the rest in its lowest known form. RPBE's removal energies can be far below the others'. In one test each on Si, TiN and HfO₂, relaxing the slabs in RPBE at its own volume raised them by 1, 5 and 19% (up to 0.65 eV), which closed under a fifth of that difference. A second search, twice as hard and from another seed, ended over 0.05 eV a cell above or below the first in 3 of 78 plain overlayers, and in 33 of 76 rebuilt layers. Those 33 differed by a median 3% of the mean reaction energy (0.04 eV), and four by over 10%. On the same structures and one k-point, VASP differed from our DFT code by a mean 0.7% in both 173 reaction energies (0.01 eV) and 100 removal energies (0.03 eV).", "lowest_structure_in_r²SCAN+rVV10": "The added atoms lie on the surface, and break none of its back bonds. Still whole: 0 of the 4 HCl.", "reaction_energies_eV (negative is downhill)": [{"reaction": "HCl(g) → HCl(surface, split or whole)", "mean_from_the_starting_surface": {"r²SCAN+rVV10": -3.0, "RPBE": -2.38, "rev-vdW-DF2": -2.73, "HSE06": -2.82}, "methods_on_its_sign": "they agree", "mean_from_2_to_4_in_the_cell": {"r²SCAN+rVV10": -3.04, "RPBE": -2.41, "rev-vdW-DF2": -2.77, "HSE06": -2.85}}], "taking_off_an_atom": {"about": "The energy to take one atom of the surface into the gas, alone or with ligands from within 5 Å. PET-MAD-S ranked up to 12 unlike atoms that have enough within that reach, mostly with only their own and the nearest others, and DFT relaxed what the easiest of those left behind. That had no further search, so each value is an upper bound on its reaction's energy in this cell. A lone atom was taken from a modified site. Bonds and moves are net changes, since a like atom can drop into the hole. Only these products were tried.", "from_this_surface": [{"leaves_as": "SiCl(g)", "its_unpaired_electrons_in_r²SCAN+rVV10": 1, "energy_eV": {"r²SCAN+rVV10": 6.27, "RPBE": 5.17, "rev-vdW-DF2": 5.83, "HSE06": 6.01}, "methods_on_the_sign": "they agree", "bonds_cut": {"Si–Si": 3}, "its_ligands": "It had 1 of its 1 ligand already.", "atoms_tried": 3, "largest_move_of_the_rest_Å": 1.33}, {"leaves_as": "SiCl₂(g)", "its_unpaired_electrons_in_r²SCAN+rVV10": 0, "energy_eV": {"r²SCAN+rVV10": 5.72, "RPBE": 4.29, "rev-vdW-DF2": 4.99, "HSE06": 5.36}, "methods_on_the_sign": "they agree", "bonds_cut": {"Si–Si": 3, "Si–Cl": 1}, "its_ligands": "It had 1 of its 2 ligands, and took 1 from other atoms.", "atoms_tried": 2, "largest_move_of_the_rest_Å": 0.39}], "from_the_starting_surface": [{"leaves_as": "Si(g)", "its_unpaired_electrons_in_r²SCAN+rVV10": 2, "energy_eV": {"r²SCAN+rVV10": 6.2, "RPBE": 5.56, "rev-vdW-DF2": 5.83, "HSE06": 6.2}, "methods_on_the_sign": "they agree", "bonds_cut": {"Si–Si": 3}, "atoms_tried": 4, "largest_move_of_the_rest_Å": 0.83}]}, "the_modified_layer": {"about": "All in r²SCAN+rVV10, as means over each group. For the surface's own atoms, two numbers are the values before and after the modification. Bonds are judged by distance. A back bond joins two of the starting surface's atoms, other than H and terminal groups, and counts as broken once it's 25% longer or another atom has gone into it. ICOHP (more negative for a stronger covalent bond, and not a bond energy) and the bond order ICOBI come from our DFT code's own, still provisional projection, and compare only between bonds of the same elements. Bader's charges are left out where their basins are in doubt. Löwdin's depend on the projection, and show only trends.", "added_atoms": [{"atoms": "4 Cl, bonded to 1 Si", "height_over_those_Å": 1.95, "Bader_charge_e": -0.77, "Löwdin_charge_e": -0.22, "Cl–Si": {"length_Å": 2.071, "ICOHP_eV": -7.06, "ICOBI": 0.89}}, {"atoms": "4 H, bonded to 1 Si", "height_over_those_Å": 1.39, "Bader_charge_e": -0.65, "Löwdin_charge_e": -0.03, "H–Si": {"length_Å": 1.489, "ICOHP_eV": -6.14, "ICOBI": 0.94}}], "lowest_and_highest_added_atom_over_the_starting_top_Å": [1.13, 1.65], "mean_distance_to_the_nearest_like_added_atom_Å": {"Cl": 3.8, "H": 3.5}, "the_surface's_atoms": [{"atoms": "4 Si, bonded to 1 Cl of the added atoms", "rise_Å": 0.06, "Bader_charge_e": [-0.02, 0.67], "change_of_Löwdin_charge_e": 0.3, "back_bonds_an_atom": {"before": 3.0, "kept": 3.0}, "kept_back_bonds": {"to": "Si", "length_Å": [2.352, 2.375], "ICOHP_eV": [-5.59, -5.31], "ICOBI": [1.001, 0.88]}}, {"atoms": "4 Si, bonded to 1 H of the added atoms", "rise_Å": 0.11, "Bader_charge_e": [-0.01, 0.74], "change_of_Löwdin_charge_e": 0.1, "back_bonds_an_atom": {"before": 3.0, "kept": 3.0}, "kept_back_bonds": {"to": "Si", "length_Å": [2.352, 2.375], "ICOHP_eV": [-5.59, -5.35], "ICOBI": [1.001, 0.933]}}], "broken_back_bonds_in_the_cell": 0}, "levels_eV": {"about": "The edges are the highest filled and lowest empty levels on the mesh, from the vacuum over the top face. The whole slab's are often states of its untreated back. They are a thin slab's, which may be surface states, and aren't the bulk's ionisation energy or electron affinity.", "edges": {"r²SCAN+rVV10": {"before": {"whole_slab": [-5.34, -4.99]}, "after": {"whole_slab": [-5.89, -4.5]}}, "HSE06": {"before": {"whole_slab": [-5.5, -4.79]}, "after": {"whole_slab": [-6.18, -4.37]}}}, "rise_of_the_vacuum_level_over_the_held_atoms'_potential": {"r²SCAN+rVV10": 0.28, "RPBE": 0.33, "rev-vdW-DF2": 0.34, "HSE06": 0.35}}, "other_structures": {"others_that_r²SCAN+rVV10_relaxed_to_within_0.01_to_0.2_eV_a_cell": 2, "some_with_other_sites_or_bonds (which needn't be the next lowest)": [{"r²SCAN+rVV10_energy_above_this_one_eV_a_cell": 0.54, "added_atoms": "4 Cl bonded to 1 Si; 4 H bonded to 1 Si. Broken bonds of the surface's own: 2. New ones: 2."}]}, "structure": {"about": "Relaxed in r²SCAN+rVV10, in Cartesian Å, and without its 48 deepest atoms.", "cell": [[10.872, 0.0, 0.0], [0.0, 10.872, 0.0], [0.0, 0.0, 29.0]], "added": ["Cl 2.74 5.41 12.87", "Cl 10.86 8.17 12.87", "Cl 8.17 10.86 12.87", "Cl 5.42 2.73 12.87", "H 2.60 0.12 12.35", "H 0.12 2.59 12.35", "H 5.56 8.03 12.35", "H 8.03 5.56 12.35"], "others": ["Si 2.21 0.51 10.96", "Si 5.94 7.65 10.96", "Si 7.65 5.94 10.96", "Si 0.51 2.21 10.96", "Si 3.22 4.93 10.92", "Si 8.66 10.37 10.92", "Si 10.37 8.66 10.92", "Si 4.93 3.22 10.91", "Si 6.86 9.43 9.73", "Si 1.42 4.00 9.72", "Si 9.59 1.30 9.72", "Si 4.00 1.42 9.72", "Si 4.16 6.73 9.72", "Si 9.43 6.86 9.72", "Si 6.73 4.16 9.72", "Si 1.30 9.59 9.72", "Si 5.43 10.87 8.48", "Si 8.16 2.72 8.48", "Si 10.87 5.43 8.48", "Si 2.72 8.16 8.48", "Si 2.72 2.72 8.24", "Si 8.16 8.16 8.24", "Si 5.43 5.43 8.24", "Si 10.87 10.87 8.24"]}, "run_times": ["r²SCAN+rVV10 relaxation of the starting surface in our DFT code, with other functionals' single points (72 atoms): 426 s on 16 vCPUs (AMD EPYC).", "r²SCAN+rVV10 relaxations of a gas in our DFT code, with other functionals' single points, 4 runs (1 to 3 atoms): 291 to 470 s each on 8 vCPUs (AMD EPYC).", "relaxations with the treatment undone, on the learned potential PET-MAD-S (1.6): 24 s on 16 vCPUs (AMD EPYC 9755).", "r²SCAN+rVV10 relaxations of the surfaces that products leave behind, in our DFT code, with other functionals' single points, 3 runs (71 to 78 atoms): 789 to 1,899 s each on 16 vCPUs (AMD EPYC).", "HSE06 single points in our DFT code, from r²SCAN+rVV10's states, 2 runs (71 to 80 atoms): 52 to 53 s each on one H200.", "basin hopping on the learned potentials PET-MAD-XS and PET-MAD-S (1.6), 2 runs (80 atoms): 1,232 to 1,307 s each on 16 vCPUs (AMD EPYC).", "r²SCAN+rVV10 relaxations of a coverage's candidates in our DFT code, with other functionals' single points (80 atoms): 677 s on 16 vCPUs (AMD EPYC).", "relaxations with a learned potential, and not DFT, 2 runs (80 atoms): 1 s each on one shared H100.", "HSE06 single points in our DFT code, from r²SCAN+rVV10's states (78 atoms): 30 s on one H100."]}